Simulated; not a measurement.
{"formula": "KCuCrCl6", "space_group": "C2", "property": "magnetic ground state among collinear orders", "method": {"name": "r²SCAN+U+rVV10 (U = 3 eV on Cu and 1 eV on Cr)", "program": "dft", "known_error": "On oxides and halides with a U in our tests, it told rightly whether a magnet has a net moment or is an antiferromagnet in 158 of 184, missed measured ordered moments by 0.3 μB on average, and gave an order to 10 of 11 that really have none. Its competing phases and elements may have used any of our builds. Put on one zero, their energies agreed within 0.13 meV per atom in nine of ten, but about one magnetic run in fifty ended in another state."}, "notes": ["The moments are spins alone, and a site's is that within a sphere whose radius is about 0.4 of its atom's shortest bond.", "A label such as Cl1 counts that element's sites, in the structure's order.", "In our tests on five chlorides and bromides, the gap in r²SCAN with a U was up to 1.5 eV too narrow.", "With a U, an order of the d orbitals can distort a crystal far more than it really does."], "caution": "Some of these results are doubtful; see the notes after them.", "values": {"magnetic_order": "antiferromagnetic", "kind_of_order_is_decided_in_this_method": false, "net_moment_μB_per_formula_unit": 0.0, "site_moments_μB": {"Cu": [0.61, -0.61], "Cr": [2.7, -2.7], "Cl1": [0.06, -0.06], "Cl3": [0.09, -0.09]}, "list_of_orders": [{"order": "the ground state's order (spins opposed in none of the Cr–Cu pairs at 3.50 Å, all at 3.63 Å and all of the Cu–Cu pairs at 6.81 Å)", "energy_meV_per_magnetic_atom": -11.1}, {"order": "spins opposed in none of the Cr–Cu pairs at 3.50 Å, all at 3.63 Å and none of the Cu–Cu pairs at 6.81 Å", "energy_meV_per_magnetic_atom": -11.1}, {"order": "Cr opposed to Cu (spins opposed in all of the Cr–Cu pairs at 3.50 Å, all at 3.63 Å and none of the Cu–Cu pairs at 6.81 Å)", "energy_meV_per_magnetic_atom": -9.7}, {"order": "parallel spins", "energy_meV_per_magnetic_atom": 0}]}, "structure": {"cell": {"a": 6.387, "b": 10.41, "c": 6.828, "beta": 92.82}, "sites": [["K", "2a", 0, 0, 0], ["Cu", "2b", 0, 0.3178, 0.5], ["Cr", "2b", 0, 0.6542, 0.5], ["Cl", "4c", 0.1263, 0.4817, 0.7016], ["Cl", "4c", 0.1626, 0.7979, 0.7169], ["Cl", "4c", 0.1903, 0.1633, 0.6781]], "relaxed_in": "r²SCAN+U+rVV10 (U = 3 eV on Cu and 1 eV on Cr)", "starting_structure": "a calculated one from the Alexandria database"}, "ground_state": {"method": "r²SCAN+U+rVV10", "program": "dft", "energy_above_hull_meV_per_atom": 35}, "notes_on_the_results": {"notes": ["By their coarse meshes of k-points, the list's energies can be several meV off.", "The crystal's relaxation began in space group P312 with 9 atoms in the primitive cell, and didn't keep that symmetry.", "The magnetic order is undecided, since the lowest states are too close to rank with confidence. One of them has a net moment of 2.0 μB per formula unit, and the values are for another. Spins are parallel out to 3.50 Å, and opposed in all of the Cr–Cu pairs at 3.62 Å.", "This is the lowest state found from 15 collinear starts. The list's distances and energies, per Cu or Cr atom, are from rougher runs with fewer k-points, on the structure relaxed from parallel spins. With the two compared states relaxed and with the full k-points, this state lies 11.6 meV per Cu or Cr atom below parallel spins. The list leaves out further states, from −9.7 up.", "The electrons with a U may settle in several states, and this is the lowest that a search found in this cell. The orbitals with a U have less symmetry than the starting structure, and the atoms were free to follow. A run that starts from free atoms' orbitals, with high parallel spins, ends instead in a metal. That lies 25 meV per atom above the lowest state that a search of the orbitals finds, with both on a starting guess that a learned potential had relaxed and DFT hadn't."]}}